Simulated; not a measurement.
{"formula": "RbTl(SO4)2", "space_group": "R32", "property": "elastic stiffness", "method": {"name": "r²SCAN, from the stresses under small strains with the atoms relaxed, at 0 K", "program": "dft", "known_error": "In our tests of r²SCAN on semiconductors and insulators without moments, the bulk modulus was typically 6% from the measured one (167 crystals), and the shear modulus 4%, mostly too high (57)."}, "notes": ["The values leave out spin–orbit coupling.", "The remaining notes are on the crystal's structure and ground state.", "A real form can lie above another if it is made at high pressure or temperature. DFT can also misrank two forms, as r²SCAN puts rutile above anatase, and hcp Co above bcc.", "The gap in r²SCAN is typically 20 to 30% too narrow, by our tests."], "caution": "Some of these results are doubtful; see the notes after them.", "structure": {"cell": {"a": 4.903, "c": 25.857}, "sites": [["Rb", "3a", 0, 0, 0], ["Tl", "3b", 0, 0, 0.5], ["S", "6c", 0, 0, 0.2415], ["O", "6c", 0, 0, 0.2976], ["O", "18f", 0.0052, 0.7159, 0.2219]], "relaxed_in": "r²SCAN", "starting_structure": "a calculated one from the Materials Project"}, "values": {"bulk_modulus_GPa": null, "shear_modulus_GPa": null, "young_modulus_GPa": null, "poisson_ratio": null, "elastically_stable": null, "elastic_constants_GPa": null, "density_g_per_cm3": 4.46}, "ground_state": {"method": "r²SCAN", "program": "dft", "energy_above_hull_meV_per_atom": 13, "magnetic_order": "none"}, "notes_on_the_results": {"notes": ["A strain of about 1% moves atoms by up to 0.73 Å, and that cell ends about 12 meV per atom below the relaxed crystal. So the crystal is unstable, or only a small barrier keeps it from a lower structure, and there are no reliable elastic constants. Atoms of the site O2, counting that element's sites in the structure's order, move furthest, one of them roughly along [1−21], under the strain ε₁ = +0.2%, ε₂ = +0.8%, ε₆ = +0.9% (x along a and y in the plane of a and b).", "A linear fit to the stresses all the same gives, in GPa, C₁₁ = 49.6, C₁₂ = 12.9, C₁₃ = 21.0, C₃₃ = 53.7, C₄₄ = 6.3, C₁₄ = 10.1 (atoms relaxed under strains of about 1%, x along a and y in the plane of a and b). Hill's mean of those gives a bulk modulus of 29.0 GPa and a shear modulus of 7.0 GPa. These numbers may be far off, and don't count as results.", "That fit includes the lower structure's stress, so its numbers aren't this crystal's.", "The remaining notes are on the crystal's structure and ground state.", "The crystal lies 13 meV per atom above another structure of this formula, one from OQMD in space group C2."]}, "run_times": {"this_property": ["r²SCAN relaxation in a fixed cell for the elastic constants, 4 runs (12 atoms, 108 k-points): from 25 s to 28 s (both of those: 11 steps) on 16 vCPUs (AMD EPYC), summing to 1.8 min."]}}